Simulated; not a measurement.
{"formula": "Fe2Pd9Te", "space_group": "P4/mmm", "property": "Bader charges", "method": {"name": "r²SCAN, with Bader's analysis of the density", "program": "our DFT code", "known_error": "In our tests on over 100 crystals, our DFT code's and VASP's mean charges of an element differed by 0.01 e in the median, and by about 0.3 e at most, in perchlorates, where our DFT code's match a calculation with all the electrons."}, "notes": ["Sites are numbered by element in the order of the structure's list, and are given only where an element's atoms differ by 0.05 e or more.", "A Bader charge is not an oxidation state: in a salt it's usually smaller, and in an alloy it also counts how the atoms share the space.", "Our own script averages the atoms' charges, and gives any maximum of the density on a bond between two like atoms of a non-metal or metalloid to those atoms.", "Electrons between the atoms, as in an electride, count as an atom's unless the density has a maximum there.", "The values leave out spin–orbit coupling.", "The remaining notes are on the crystal's structure and ground state.", "r²SCAN can give a metal moments that are too large, or that the real one lacks, and can choose the wrong order."], "caution": "The crystal's structure or ground state is in some doubt; see the notes after the results.", "values": {"mean_charges_e": {"Fe": 0.86, "Pd": -0.22, "Te": 0.27}, "charges_of_unlike_sites_e": {"Pd1": -0.14, "Pd2": -0.29, "Pd3": -0.25, "Pd4": -0.2}, "mean_basin_volumes_Å3": {"Fe": 10.8, "Pd": 15.7, "Te": 19.2}}, "structure": {"cell": {"a": 3.921, "c": 11.861}, "sites": [["Fe", "2g", 0, 0, 0.3405], ["Pd", "1c", 0.5, 0.5, 0], ["Pd", "2e", 0, 0.5, 0.5], ["Pd", "2h", 0.5, 0.5, 0.3406], ["Pd", "4i", 0, 0.5, 0.1823], ["Te", "1a", 0, 0, 0]], "relaxed_in": "r²SCAN", "starting_structure": "a calculated one from the Alexandria database"}, "ground_state": {"method": "r²SCAN", "program": "our DFT code", "energy_above_hull_meV_per_atom": 47, "magnetic_order": "antiferromagnetic", "kind_of_order_is_decided_in_this_method": false}, "notes_on_the_results": {"notes": ["The remaining notes are on the crystal's structure and ground state.", "The magnetic order is undecided, since the lowest states are too close to rank with confidence."]}, "run_times": {"this_property": ["Our DFT code, r²SCAN single point with Bader charges (24 atoms, 324 k-points, spin-polarised): 72 s on 16 vCPUs (AMD EPYC)."]}}